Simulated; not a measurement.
{"formula": "Tl2MgTe2", "space_group": "Ibam", "property": "band gap", "method": {"name": "HSE06, without phonons or spin–orbit coupling, but for the values that name the coupling", "program": "dft", "known_error": "In our tests on 56 compounds of Tl, Pb or Bi, HSE06 without spin–orbit coupling missed the measured gap by 0.5 eV on average, and was usually too wide."}, "notes": ["HSE06's band edges were sought on its k-mesh, at points where the ground state's bands lie at or near their edges, and where its own levels pointed to a narrower gap. So a place that symmetry doesn't fix is usually taken from those bands, and is only rough.", "The change that spin–orbit coupling makes to the gap is from HSE06 made self-consistent with it.", "In our tests on 16 gaps under 4 eV, HSE06 with the coupling was 0.2 eV narrower than measured on average, and it can be 1 eV narrower in an ionic crystal.", "Coordinates of k are in the reciprocal axes of the conventional cell."], "structure": {"cell": {"a": 7.181, "b": 13.88, "c": 6.901}, "sites": [["Tl", "8j", 0.1719, 0.3565, 0], ["Mg", "4a", 0, 0, 0.25], ["Te", "8j", 0.2117, 0.1156, 0]], "relaxed_in": "r²SCAN+rVV10", "starting_structure": "a calculated one from the Alexandria database"}, "values": {"band_gap_eV": 1.74, "gap_type": "indirect", "valence_top_at": "near k = (0.46, 0.16, 0)", "conduction_bottom_at": "near k = (0.55, 0, 0.34)", "least_direct_gap_eV": 1.81, "least_direct_gap_at": "near k = (0.49, 0.06, 0)", "band_gap_with_spin_orbit_eV": 1.46, "least_direct_gap_with_spin_orbit_eV": 1.5}, "ground_state": {"method": "r²SCAN+rVV10", "program": "dft", "energy_above_hull_meV_per_atom": 49, "band_gap_eV": 1.54, "band_gap_with_spin_orbit_eV": 1.26, "magnetic_order": "none"}, "run_times": {"this_property": ["HSE06 single point with band energies, 2 runs (10 atoms): 15 s (32 k-points, bands at 8 k-points) and 18 s (16 k-points, bands at 5 k-points) on 16 vCPUs (AMD EPYC).", "HSE06+SOC single point with band energies (10 atoms, 16 k-points, bands at 5 k-points): 67 s on 32 vCPUs (AMD EPYC).", "Together these used 45 vCPU-minutes."]}}